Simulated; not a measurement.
{"step": "N–H → bare N + H in a nearby bond", "site": "a dangling bond on N, backed by two Si", "place": "1.6 Å into the amorphous Si₃N₄ from interface 1, Si(001) under Si₃N₄", "stack": "Si₃N₄ on Si(001)", "series": ["H that leaves one passivated site, to end in a nearby bond (at H134, a dangling bond on N, backed by two Si) in a stack of Si₃N₄ on Si(001), by the charge", "the step X–H → bare X + H in a nearby bond (X is the site's own atom), at the dangling bonds in a stack of Si₃N₄ on Si(001)"], "model": "The clean cell has 253 atoms and is 11.5 × 11.5 Å in the plane. It repeats 19 Å of Si and 10 Å of amorphous Si₃N₄, with no vacuum. In the plane the Si has r²SCAN's lattice constant (a = 5.444 Å). The film is one small network of about 2.9 g/cm³, which stands in for the glass. 12% of its atoms are H, which its band edges and permittivity leave out. The channel's atoms with one, two and three bonds to N number 1, 6 and 2 at interface 1, and 2, 5 and 3 at interface 2. The cell has one twofold N atom and one fourfold N atom. The cell is one of 48 networks that were annealed by switching bonds under a model of springs, with 18 H atoms on chosen sorts of site. The learned potential PET-MAD relaxed the lowest, and r²SCAN chose among eight for a low energy, a clean gap, a small field in the channel and a usual density. The cell was aged until 47 anneals and pushes with PET-MAD proposed nothing that r²SCAN put 0.01 eV lower. r²SCAN then relaxed its atoms and its period. A real interface has many local structures, and this is only one.", "method": "Plane-wave PAW DFT in our DFT code, with waves that fade out about a cutoff of 510 eV and end at 561, the one k-point (¼, ¼, ¼) and 0.01 eV of Gaussian smearing. A model of springs sketched routes for this step, with its possible partners and the sides from which they meet. A learned potential followed those, and proposed 2 routes. The meta-GGA r²SCAN took a single point at each one's top, and relaxed the ends of each, with all atoms free in a fixed lattice. It ran a climbing-image nudged elastic band of five inner images on 1 of them. The screened hybrid HSE06 then relaxed that route's ends and band again. The values in the double range-separated hybrid HISS are single points on HSE06's structures. The values in the GGA RPBE are single points on r²SCAN's structures. The periodic images of each stage's fitted dipole are removed by this study's own model of layered dielectrics. Every functional's start, top and end were solved with a search for lower electronic states. This is one step at one site of one model, and another mechanism can be lower. The energies have no vibrations, tunnelling or temperature.", "known_errors": "Against 10 measured activation energies of H₂'s reaction with dangling bonds and of the H's loss, with zero-point terms, HSE06 was 0.35 eV off on average (16% of their size). That missed our marks, but beat predicting no change between like cases. The others' mean misses were: HISS 0.36 eV (17%), r²SCAN 0.39 eV (18%). At the Si and Ge of a channel, its barriers counted from H₂ in the gas were on average 0.33 eV too low (21%), and its energies to free an H atom 0.48 eV too high (18%). Some of the measured barriers count from H₂ dissolved in the oxide, which could move that first error by 0.1 eV (6%) either way. Those are all in Si, SiGe, SiC or SiO₂, and no other material's, passivant's or step's energy was checked. In 162 cases drawn at random, a wider search from another seed found a top over 0.1 eV lower in r²SCAN for 11, by up to 1.05 eV (65% of its barrier). In 124 cases, VASP's r²SCAN barrier on the same structures differed by 0.01 eV on average (0.9%).", "notes": ["In HSE06 and r²SCAN H254 ends on Si115 alone, and not midway in a bond.", "In r²SCAN another route's end, with the products placed otherwise, lies 0.89 eV under this one's, so the barrier from there is that much higher."], "conventions": "The reaction energy is the end's less the start's. Each is this route's own local minimum, with the reactants or the products side by side, and their lowest form can lie well under it. Atoms keep their numbers in the clean stack, but for added ones and the site's own H, which follow those, and z runs across the layers. Each near atom is given in one periodic image, so a bond may cross the cell's edge. An IAO charge is an atom's charge in our DFT code's intrinsic atomic orbitals.", "bonds_in_HSE06": {"broken": ["Si115–Si117", "N133–H254"], "formed": ["Si115–H254", "Si117–H119"]}, "barrier_eV": {"HSE06": 2.4, "HISS": 2.61, "r²SCAN": 2.28, "RPBE": 2.14}, "reverse_barrier_eV": {"HSE06": 0.59, "HISS": 0.71, "r²SCAN": 0.62, "RPBE": 0.51}, "reaction_energy_eV": {"HSE06": 1.82, "HISS": 1.89, "r²SCAN": 1.65, "RPBE": 1.64}, "agreement_of_the_functionals": {"spread_of_the_barrier": "0.47 eV, or 20% of HSE06's barrier", "all_give_the_reaction_energy_one_sign": true}, "paths": {"HSE06": {"distance_along_it_angstrom": [0.0, 0.72, 1.43, 2.06, 2.68, 3.26, 3.77], "uncorrected_energy_eV": [0.0, 0.11, 0.42, 1.03, 2.41, 1.99, 1.83], "lengths_angstrom": {"Si115–Si117": [2.47, 2.49, 2.53, 2.75, 2.96, 3.24, 3.42], "Si115–H254": [3.48, 2.91, 2.5, 2.2, 1.76, 1.58, 1.57], "Si117–H119": [2.43, 2.42, 2.39, 2.18, 2.03, 1.85, 1.81], "Si117–H254": [3.29, 2.84, 2.43, 2.12, 1.86, 1.83, 1.87], "N133–H254": [1.01, 1.01, 1.01, 1.04, 1.66, 2.3, 2.76]}}, "r²SCAN": {"distance_along_it_angstrom": [0.0, 0.68, 1.36, 2.0, 2.65, 3.24, 3.75], "uncorrected_energy_eV": [0.0, 0.1, 0.4, 0.97, 2.28, 1.83, 1.66], "lengths_angstrom": {"Si115–Si117": [2.48, 2.49, 2.54, 2.76, 2.98, 3.25, 3.41], "Si115–H254": [3.47, 2.95, 2.54, 2.25, 1.77, 1.58, 1.58], "Si117–H119": [2.45, 2.43, 2.4, 2.19, 2.0, 1.85, 1.81], "Si117–H254": [3.29, 2.87, 2.48, 2.17, 1.88, 1.84, 1.85], "N133–H254": [1.01, 1.01, 1.02, 1.04, 1.65, 2.31, 2.78]}}}, "hydrogen's_vibrations_in_r²SCAN": {"moving_atoms_with_all_others_held": ["H119", "H254"], "harmonic_modes_per_cm": {"start": [511, 599, 754, 1167, 2028, 3379], "top": ["1067i", 590, 715, 829, 1265, 1826], "end": [558, 620, 698, 745, 1628, 1838]}, "zero_point_energy_to_add_eV": {"barrier": {"H": -0.199, "D": -0.141}, "reverse_barrier": {"H": -0.053, "D": -0.038}, "reaction_energy": {"H": -0.146, "D": -0.103}}}, "rates": {"about": "Estimates as (kT/h) exp(−barrier/kT), with any zero-point term above, and with no entropy or tunnelling. They are for atoms that already lie as at that end, so the supply of a reactant isn't in them. A barrier under 0.15 eV has none, nor has a path with no top between its ends, or an end that is held or that lies over a dip. The isotope ratio is from the harmonic partition functions of the modes above. An error of 0.1 eV is a factor of 18 at 125 °C, and of 6 at 400 °C.", "forward at 125 °C": {"log10_per_second": {"HSE06": -14.9, "HISS": -17.6, "r²SCAN": -13.4, "RPBE": -11.7}, "spread_in_decades": 5.9, "rate_over_that_with_D_for_every_moving_H": 5.8}, "forward at 400 °C": {"log10_per_second": {"HSE06": -3.3, "HISS": -4.9, "r²SCAN": -2.4, "RPBE": -1.4}, "spread_in_decades": 3.5, "rate_over_that_with_D_for_every_moving_H": 2.9}, "reverse at 125 °C": {"log10_per_second": {"HSE06": 6.1, "HISS": 4.6, "r²SCAN": 5.7, "RPBE": 7.1}, "spread_in_decades": 2.5, "rate_over_that_with_D_for_every_moving_H": 1.8}, "reverse at 400 °C": {"log10_per_second": {"HSE06": 9.1, "HISS": 8.2, "r²SCAN": 8.9, "RPBE": 9.7}, "spread_in_decades": 1.5, "rate_over_that_with_D_for_every_moving_H": 1.6}}, "electrons_in_HSE06": {"gap of Si, eV": 1.13, "start": {"iao_charges": {"H254": 0.31, "N133": -1.04, "Si115": 0.39, "Si117": -0.11}}, "top": {"iao_charges": {"H254": 0.07, "N133": -1.14, "Si115": 0.45, "Si117": 0.08}}, "end": {"iao_charges": {"H254": -0.15, "N133": -1.19, "Si115": 0.59, "Si117": 0.13}}}, "ends_in_HSE06": {"start": [{"atom": "H254", "bonds_angstrom": {"N133": 1.013}}, {"atom": "N133", "bonds_angstrom": {"H254": 1.013, "Si158": 1.681, "Si186": 1.74}, "bond_angles_degrees": [112.4, 113.6, 126.1]}, {"atom": "Si115", "bonds_angstrom": {"N212": 1.797, "Si100": 2.346, "Si106": 2.351, "Si117": 2.474}, "bond_angles_degrees": [102.3, 108.0, 108.3, 109.9, 110.2, 118.0]}, {"atom": "Si117", "bonds_angstrom": {"Si108": 2.338, "Si103": 2.381, "Si158": 2.386, "Si115": 2.474}, "bond_angles_degrees": [100.0, 104.6, 106.7, 107.0, 116.5, 120.0]}], "end": [{"atom": "H254", "bonds_angstrom": {"Si115": 1.566}}, {"atom": "N133", "bonds_angstrom": {"Si158": 1.608, "Si186": 1.641}, "bond_angles_degrees": [132.1]}, {"atom": "Si115", "bonds_angstrom": {"H254": 1.566, "N212": 1.749, "Si100": 2.323, "Si106": 2.332}, "bond_angles_degrees": [99.0, 104.2, 106.3, 114.0, 114.3, 116.7]}, {"atom": "Si117", "bonds_angstrom": {"H119": 1.81, "Si108": 2.317, "Si158": 2.335, "Si103": 2.357}, "bond_angles_degrees": [84.9, 88.0, 90.0, 112.8, 114.1, 132.5]}]}, "near_atoms_in_HSE06_angstrom": {"start": {"H254": [-0.11, -0.09, 2.2], "N133": [0.51, -0.86, 2.01], "Si115": [-0.38, 1.42, -0.92], "Si117": [-0.49, -1.05, -0.92], "Si158": [-0.24, -2.13, 1.19], "N212": [-0.37, 2.26, 0.67], "Si186": [2.16, -0.36, 1.84], "Si103": [1.47, -1.55, -2.18], "N219": [3.0, -0.09, 0.27], "Si174": [1.16, 2.51, 1.55], "N239": [1.88, 1.19, 2.45], "Si100": [1.54, 2.06, -2.1], "Si161": [-1.95, 2.34, 1.47], "N208": [-2.35, 0.9, 2.41], "Si106": [-2.31, 2.01, -2.12], "H119": [-0.56, -3.47, -1.08], "Si108": [-2.33, -1.56, -2.28], "N238": [0.96, -3.39, 1.23], "N227": [-1.41, -3.2, 1.92], "N229": [2.98, -1.74, 2.6], "N250": [-0.39, 1.04, 4.17], "Si168": [1.08, 1.75, 3.84], "Si184": [2.62, -3.13, 1.59], "Si193": [-1.86, 1.86, 3.79], "H140": [0.85, -1.7, 4.6], "Si116": [-0.43, -4.96, -0.9]}, "top, those over 0.1 Å from the start": {"H254": [0.0, 0.0, 0.0], "N133": [0.6, -0.72, 1.37], "Si117": [-0.53, -1.45, -1.02], "Si186": [2.17, -0.32, 1.73], "N219": [3.15, -0.02, 0.24], "Si108": [-2.42, -1.58, -2.36]}, "end, those over 0.1 Å from the start": {"H254": [-0.43, 0.17, -0.81], "N133": [0.54, -0.75, 1.6], "Si115": [-0.37, 1.73, -0.96], "Si117": [-0.5, -1.68, -1.01], "N212": [-0.38, 2.38, 0.66], "N219": [3.1, -0.04, 0.24], "H119": [-0.53, -3.48, -1.21], "N238": [0.96, -3.49, 1.29]}}, "run_times": ["r²SCAN relaxation in our DFT code (253 atoms): 48 s on 16 vCPUs (AMD EPYC).", "r²SCAN single point with a search for lower states in our DFT code, 4 runs (253 atoms): 81 to 306 s each on 16 vCPUs (AMD EPYC, Intel Xeon).", "sketches of the reaction's routes from a model of springs: 4 s on 2 vCPUs (AMD EPYC).", "searches for saddles and their ends with a learned potential, and not DFT (253 atoms): 22 s on one shared H100.", "r²SCAN single point in our DFT code, 2 runs (253 atoms): 42 to 43 s each on 16 vCPUs (AMD EPYC 9755, Intel Xeon).", "r²SCAN relaxation of a reaction's end in our DFT code, 4 runs (253 atoms): 88 to 159 s each on 16 vCPUs (AMD EPYC, AMD EPYC 9755, Intel Xeon).", "r²SCAN elastic band in our DFT code (253 atoms): 750 s on 16 vCPUs (AMD EPYC).", "HSE06 relaxation in our DFT code (253 atoms): 280 s on 16 vCPUs (AMD EPYC).", "HSE06 single point with a search for lower states in our DFT code, 4 runs (253 atoms): 389 to 924 s each on 32 vCPUs (AMD EPYC, Intel Xeon).", "HSE06 relaxation of a reaction's end in our DFT code, 2 runs (253 atoms): 242 to 607 s each on 16 vCPUs (AMD EPYC, Intel Xeon).", "HSE06 elastic band in our DFT code (253 atoms): 1,291 s on 32 vCPUs (Intel Xeon).", "HISS single point with a search for lower states in our DFT code, 4 runs (253 atoms): 376 to 1,705 s each on 32 vCPUs (AMD EPYC, Intel Xeon).", "RPBE single point with a search for lower states in our DFT code, 4 runs (253 atoms): 71 to 278 s each on 16 vCPUs (AMD EPYC, Intel Xeon).", "r²SCAN displacements of hydrogen in our DFT code, 3 runs (253 atoms): 254 to 1,050 s each on 16 vCPUs (AMD EPYC, Intel Xeon)."]}